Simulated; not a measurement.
{"formula": "Mn2VSe4", "space_group": "C2/m", "property": "lattice thermal conductivity", "of": {"temperature_K": 600}, "method": {"name": "the phonons' Boltzmann equation with three-phonon, four-phonon and isotope scattering but none by electrons or spins, and wave-like tunnelling between branches, on forces from r²SCAN", "program": "The DFT code, phono3py 4.13 and FourPhonon 1.3, with our own scripts for the force constants", "known_error": "In our test on six metals, against the lattice's part in published calculations that have the electrons' scattering, three came within 15% and three were about 2 to 4 times too high, and four carbides and nitrides that we checked for their high values were 4 to 9 times too high."}, "notes": ["The crystal is taken as perfectly ordered, and any mixing of its elements on one kind of site, as in a solid solution, would usually lower the conductivity, and greatly if their masses differ widely.", "The conductivity is a mean over directions, for the perfect lattice as it is at 0 K, whether or not that survives to this temperature.", "The force constants were fitted to the forces in 206 randomly displaced supercells, without the long-range forces of Born charges, which need a gap.", "The forces are those of the ferromagnetic state that was calculated, at 0 K. Heat that the spins carry is left out, and so is their scattering of phonons. That scattering would lower the lattice's part, above all where the spins are disordered.", "In r²SCAN the crystal has no gap, or one of under 0.1 eV. Heat that electrons carry, which is most of a good metal's, is left out, and so is their scattering of phonons. In our test, InAs, InSb and black phosphorus, whose calculated gaps are under 0.1 eV, came within 13% of their measured conductivities. Cu, TiC and θ-TaN came within 15% of the lattice's part in published calculations that have that scattering, but W was 4 times as high. Al was about 2 to 3.5 times as high as published even without it. TiN, HfN, TaC and NbC, which were checked for their high values, were 4 to 9 times as high as published lattice parts.", "The strongest bonds set the cubic forces' share, which says little of a loosely held atom.", "The carriers' medians are weighted by the heat that each mode carries, and that of the free path needn't be the product of the other two. These medians follow whichever modes still carry the heat, so more scattering can raise them.", "Branches are counted from the lowest at each wavevector.", "The phonons' mesh has 1,530 wavevectors, and a listed mode's share of the heat is that of all its equivalent wavevectors together. The modes nearest Γ also stand for the longer waves that the mesh misses, so their shares, and those of the lowest frequencies, depend on the mesh.", "Tunnelling between branches is in the conductivity, and is left out of the shares of the heat and of the medians.", "An element's sites are numbered in the order in which the structure lists them.", "The heat capacity and the diffusivity too are the vibrations' alone.", "The supercells' electrons are smeared by 0.2 eV, which weakens any anomaly that comes from the Fermi surface.", "Wavevectors q are in the reciprocal axes of the conventional cell.", "The remaining notes are on the crystal's structure and ground state.", "Without a U, r²SCAN can turn an insulating sulfide or selenide with moments into a metal, as r²SCAN did GaV₄S₈ in our tests, though most such metals had no gap in HSE06 either.", "r²SCAN can give a metal moments that are too large, or that the real one lacks, and can choose the wrong order."], "caution": "Some of these results are doubtful; see the notes after them.", "values": {"conductivity_W_per_m_K": 1.2, "conductivity_by_axis_W_per_m_K": {"a": 1.2, "b": 1.4, "c": 1.0}, "principal_conductivities_W_per_m_K": [1.0, 1.3, 1.4], "isotopically_pure_conductivity_W_per_m_K": 1.2, "conductivity_in_100_nm_grains_W_per_m_K": 1.1, "conductivity_by_axis_within_one_100_nm_grain_W_per_m_K": {"a": 1.1, "b": 1.2, "c": 0.9}, "frequency_below_which_heat_is_carried_in_100_nm_grains_cm-1": {"50%": 59, "90%": 138}, "percent_of_heat_by_the_lowest_three_branches_in_100_nm_grains": 69, "lattice_thermal_diffusivity_mm2_per_s": 0.62, "isochoric_heat_capacity_MJ_per_m3_K": 2.0, "heat_carriers": {"median_free_path_nm": 6.0, "median_speed_km_per_s": 2.1, "median_lifetime_ps": 2.7, "percent_of_heat_capacity_that_carries_half_the_heat": 1.8}, "frequency_below_which_heat_is_carried_cm-1": {"50%": 52, "90%": 133}, "percent_of_heat_by_frequency_cm-1": {"0 to 20": 9, "20 to 40": 26, "40 to 60": 23, "60 to 80": 14, "80 to 100": 9, "100 to 120": 7, "120 to 140": 5, "140 to 160": 4, "over 160": 5}, "percent_of_heat_by_branch": {"1": 18, "2": 29, "3": 26, "4": 4, "5": 3, "6": 3, "7 to 21": 16}, "modes_that_carry_the_most_heat": [{"branch": 3, "at": "q = (1/5, 0, 0)", "equivalent_wavevectors": 2, "frequency_cm-1": 25, "speed_km_per_s": 4.3, "lifetime_ps": 25, "percent_of_heat": 3.2}, {"branch": 3, "at": "q = (0, 0, 1/9)", "equivalent_wavevectors": 2, "frequency_cm-1": 30, "speed_km_per_s": 4.6, "lifetime_ps": 15, "percent_of_heat": 2.3}, {"branch": 3, "at": "q = (0, 1/17, 0)", "equivalent_wavevectors": 2, "frequency_cm-1": 23, "speed_km_per_s": 4.3, "lifetime_ps": 16, "percent_of_heat": 1.9}, {"branch": 3, "at": "q = (1/5, 1/17, −1/9)", "equivalent_wavevectors": 4, "frequency_cm-1": 36, "speed_km_per_s": 4.1, "lifetime_ps": 9.0, "percent_of_heat": 1.8}, {"branch": 2, "at": "q = (1/5, 0, −1/9)", "equivalent_wavevectors": 2, "frequency_cm-1": 16, "speed_km_per_s": 2.5, "lifetime_ps": 32, "percent_of_heat": 1.5}, {"branch": 2, "at": "q = (0, 1/17, 1/9)", "equivalent_wavevectors": 4, "frequency_cm-1": 21, "speed_km_per_s": 2.6, "lifetime_ps": 17, "percent_of_heat": 1.4}, {"branch": 2, "at": "q = (0, 1/17, 0)", "equivalent_wavevectors": 2, "frequency_cm-1": 14, "speed_km_per_s": 2.6, "lifetime_ps": 29, "percent_of_heat": 1.2}, {"branch": 1, "at": "q = (1/5, 0, −1/9)", "equivalent_wavevectors": 2, "frequency_cm-1": 15, "speed_km_per_s": 2.4, "lifetime_ps": 29, "percent_of_heat": 1.2}], "heat_capacity_weighted_anharmonic_linewidth_percent_of_frequency": 5.9, "cubic_forces_at_classical_thermal_displacements_percent_of_harmonic": 30, "four_phonon_percent_of_heat_carrying_phonons_scattering": 14, "tunnelling_percent_of_conductivity": 19}, "structure": {"cell": {"a": 13.185, "b": 3.768, "c": 6.48, "beta": 117.35}, "sites": [["Mn", "4i", 0.268, 0, 0.289], ["V", "2a", 0, 0, 0], ["Se", "4i", 0.1136, 0, 0.4404], ["Se", "4i", 0.3683, 0, 0.0218]], "relaxed_in": "r²SCAN", "starting_structure": "a calculated one from the Alexandria database"}, "ground_state": {"method": "r²SCAN", "program": "dft", "energy_above_hull_meV_per_atom": 33, "magnetic_order": "ferromagnetic"}, "notes_on_the_results": {"notes": ["The direction of the lowest principal value lies 12° from c.", "The conductivity would be 14% higher without four-phonon scattering, and 1% lower in the relaxation-time approximation.", "Our own correction for the longest sound waves, which phono3py's mesh samples poorly, gives 8% of the conductivity.", "The grains' walls are taken to scatter every phonon. The conductivity in grains includes 0.24 W/(m K) of tunnelling, which was calculated again with the walls' scattering added to the modes' widths. The values by axis within one grain include tunnelling.", "Tunnelling isn't calculated again for the mean values without four-phonon scattering and with one isotope of each element, but is held at 0.24 W/(m K).", "By the fitted force constants, the lowest optical mode at Γ is 83 cm⁻¹, moving the atoms mostly along b, with 55% of its kinetic energy on Se (55% on Se1) and 45% on Mn; and the lowest mode of the waves that double the cell, at q = (1, 0, 1/2), is 46 cm⁻¹, with 67% of its kinetic energy on Se (47% on Se1 and 20% on Se2) and 25% on Mn. A mode can be low because its atoms are heavy, so these shares needn't show which atom is held most loosely.", "At 600 K its phonons are strongly damped. Heat then also shifts their frequencies, which is left out, and can change the value by a third or more.", "A separate calculation of its harmonic spectrum, by frozen waves, found no imaginary mode at its own wavevectors."]}, "run_times": {"this_property": ["Drawing of randomly displaced supercells: 2 s on 4 vCPUs (AMD EPYC).", "r²SCAN single point, 210 runs (spin-polarised): from 22 s (21 atoms, 56 k-points) to 2.5 min (35 atoms, 60 k-points) on 16 vCPUs, summing to 2.9 h.", "phono3py and FourPhonon, phonon Boltzmann transport with three-phonon scattering and randomly sampled four-phonon processes, after a fit of force constants to given forces (7 atoms, 1,530 three-phonon q-points): 5.5 min on 16 vCPUs (AMD EPYC).", "Together these used 48 vCPU-hours."]}}